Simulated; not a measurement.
{"formula": "Ru2SbAs3", "space_group": "Pm", "property": "infrared spectrum", "method": {"name": "r²SCAN, from the harmonic vibrations at Γ and the Born charges", "program": "dft", "known_error": "In our tests of r²SCAN on 200 measured infrared and Raman lines of 41 crystals, half of the frequencies were within 1.6% and nine in ten within 7%, soft ones worst, but no intensity was compared with a measurement."}, "notes": ["By symmetry, the optical modes are 10A′ + 5A″, seen in both Raman and infrared spectra.", "Only a few kinds of bond are examined in naming a mode's motion, so it may also stretch others.", "The lines are at their harmonic, transverse frequencies. Stability away from Γ wasn't calculated. Intensities are areas, averaged over directions and for a mole of the formula as it's written. A relative one has the largest as 100. Brackets give the direction of the field that is absorbed. Only the main shares of the kinetic energy are given.", "The values leave out spin–orbit coupling."], "caution": "The crystal's structure or ground state is in some doubt; see the notes after the results.", "values": {"infrared_active_lines": 15, "strongest_line_cm-1": 208, "its_intensity_km_per_mol": 958, "total_intensity_km_per_mol": 3562, "highest_polar_longitudinal_frequency_cm-1": 318, "lines": [{"frequency_cm-1": 111, "symmetry": "A″ (∥ b)", "relative_intensity": 0, "raman_active": true, "kinetic_energy": "Sb 65%, As 30%"}, {"frequency_cm-1": 138, "symmetry": "A′ (⊥ b)", "relative_intensity": 13, "raman_active": true, "kinetic_energy": "As 43%, Sb 37%, Ru 20%"}, {"frequency_cm-1": 141, "symmetry": "A″ (∥ b)", "relative_intensity": 5, "raman_active": true, "kinetic_energy": "As 87%"}, {"frequency_cm-1": 147, "symmetry": "A″ (∥ b)", "relative_intensity": 7, "raman_active": true, "kinetic_energy": "As 94%"}, {"frequency_cm-1": 161, "symmetry": "A′ (⊥ b)", "relative_intensity": 13, "raman_active": true, "kinetic_energy": "As 54%, Sb 26%, Ru 20%"}, {"frequency_cm-1": 168, "symmetry": "A″ (∥ b)", "relative_intensity": 41, "raman_active": true, "kinetic_energy": "Ru 83%, As 17%", "motion": "stretches Ru–As"}, {"frequency_cm-1": 186, "symmetry": "A′ (⊥ b)", "relative_intensity": 18, "raman_active": true, "kinetic_energy": "Ru 78%, As 21%", "motion": "stretches Ru–As"}, {"frequency_cm-1": 208, "symmetry": "A″ (∥ b)", "relative_intensity": 100, "raman_active": true, "kinetic_energy": "Ru 66%, As 31%"}, {"frequency_cm-1": 218, "symmetry": "A′ (⊥ b)", "relative_intensity": 6, "raman_active": true, "kinetic_energy": "As 72%, Ru 17%"}, {"frequency_cm-1": 225, "symmetry": "A′ (⊥ b)", "relative_intensity": 2, "raman_active": true, "kinetic_energy": "Ru 72%, As 26%"}, {"frequency_cm-1": 226, "symmetry": "A′ (⊥ b)", "relative_intensity": 13, "raman_active": true, "kinetic_energy": "As 53%, Sb 37%", "motion": "stretches Ru–Sb"}, {"frequency_cm-1": 236, "symmetry": "A′ (⊥ b)", "relative_intensity": 71, "raman_active": true, "kinetic_energy": "As 48%, Ru 47%", "motion": "stretches Ru–As"}, {"frequency_cm-1": 260, "symmetry": "A′ (⊥ b)", "relative_intensity": 17, "raman_active": true, "kinetic_energy": "As 73%, Sb 20%"}, {"frequency_cm-1": 270, "symmetry": "A′ (⊥ b)", "relative_intensity": 20, "raman_active": true, "kinetic_energy": "As 60%, Ru 22%, Sb 18%", "motion": "stretches Ru–As and Ru–Sb"}, {"frequency_cm-1": 296, "symmetry": "A′ (⊥ b)", "relative_intensity": 46, "raman_active": true, "kinetic_energy": "As 66%, Ru 34%", "motion": "stretches Ru–As"}]}, "structure": {"cell": {"a": 5.574, "b": 3.062, "c": 6.343, "beta": 91.31}, "sites": [["Ru", "1a", 0, 0, 0], ["Ru", "1b", 0.4808, 0.5, 0.5174], ["Sb", "1a", 0.8241, 0, 0.3741], ["As", "1a", 0.1773, 0, 0.6515], ["As", "1b", 0.3205, 0.5, 0.1421], ["As", "1b", 0.6666, 0.5, 0.8766]], "relaxed_in": "r²SCAN", "starting_structure": "a calculated one from the Open Quantum Materials Database"}, "ground_state": {"method": "r²SCAN", "program": "dft", "energy_above_hull_meV_per_atom": 41, "magnetic_order": "none"}, "notes_on_the_results": {"notes": ["The Born charges, as means over directions and each element's atoms, are −6.13 for Ru, 3.20 for Sb and 3.02 for As. A line's dipole needn't follow from the mean Born charges, since their principal values run from −7.02 to −4.85 for Ru and from 2.42 to 3.51 for As.", "The remaining notes are on the crystal's structure and ground state.", "In r²SCAN, a gap as narrow as this crystal's is often half the real one, or less."]}, "run_times": {"this_property": ["r²SCAN DFPT Γ-point phonons, permittivity and Born charges with their ground state (6 atoms, 336 k-points, further k-points of its own for the field's response): 33 s on 16 vCPUs (AMD EPYC)."]}}